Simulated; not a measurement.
{"material": "amorphous BeO on monolayer WS₂", "family": "amorphous insulators on monolayer channels", "design": {"channel": "WS2", "host": "Be", "guest": null, "share": 0.5, "nitrogen": 0}, "what": "one periodic stack of amorphous BeO and monolayer WS₂, with two interfaces", "formula": "Be84W12H8O88S24", "method": "A stack is periodic, with one perfect trigonal prismatic sheet of 12 formula units between the two faces of a film of the insulator. The film was melted and quenched alone by the learned potential PET-MAD, with every mass set to 25 u, and four hydrogens on each face, which extra anions balance (two H₂O in an oxide). Restraints kept it within 21 Å, the anions apart, and each hydrogen on an anion near its face. That potential, with D3's dispersion, laid the sheet on the film and set the stack's height. Then r²SCAN+rVV10 relaxed its atoms for up to about eight steps at Γ, and r²SCAN at one other k-point lined up the sheet and the film's middle by the potentials at their atoms. The insulator's edges are medians over 6 cells of the glass alone, which PET-MAD quenched and r²SCAN relaxed. They are from PBE0 with 1/ε∞ of exact exchange, in one snapshot of PET-MAD's zero-point and 300 K vibrations. The sheet is cut from the 2H crystal, as r²SCAN+rVV10 relaxes that. Its edges are the free sheet's in HSE06, each moved as spin–orbit coupling moves r²SCAN's. The code is our DFT code, but for the crystal, the spin–orbit shifts and the glass's ε∞, which are VASP's.", "check_against_measurements": {"summary": "This method failed its check, against 20 barriers for holes by photoemission on MoS₂ and WS₂ of one or more layers. A change of insulator was 1.31 eV off (root mean square), where 0.5 was allowed and predicting no change gives 1.28. The values were 1.0 eV off, and the worst, one each of TiO₂ and ZnO, 2.5 eV. Three changes of channel on silica were 0.95 eV off, against 0.57. Six conduction edges by internal photoemission were from 0.4 eV too low to 1.4 eV too high. These figures are from before hydrogen was tethered to the anions in the melt. The channel's gap, which the barrier for electrons subtracts, is unchecked, as are the density, the permittivity and the bonds.", "properties": {}}, "caveats": ["The barriers rest on the dipoles of the film's faces, which the potential and the assumed amount of hydrogen set, and the standard errors leave that out. The potential feels no long-range field, and nothing keeps a film unpolarised. So a stack's barriers are for the film's middle, between faces whose own can differ by 2 eV. An insulator that is grown on a sheet may meet it quite differently, and its screening of the sheet's gap isn't included.", "A stack has a gap if r²SCAN gives it over 0.3 eV at its one k-point. The others are averaged in, and the mean is unsound if they are the majority.", "By our own rule, a cell is partly crystallised if its cations' strongest Bragg peak is over half a perfect crystal's. Glassy ones have 0.15 to 0.4 of it, and some lie between.", "The hybrid's gaps of these glasses can miss those of real films by about 2 eV either way. Silica's is 9.9 eV against a measured 8.9 (Afanas'ev and Stesmans, 2000).", "The quick quench leaves defects in some films, such as molecules of water, or silicon with under four anions."], "this_stack": {"electron_barrier_ev": 4.348, "hole_barrier_ev": 1.897, "r2scan_gap_at_one_k_point_ev": 1.788}, "mean_of_all_stacks": {"electron_barrier_ev": 3.694, "hole_barrier_ev": 2.551, "percent_with_a_gap": 100.0}, "partly_crystallised": false, "strongest_bragg_peak_of_the_cations": 0.137, "closest_pair_across_without_hydrogen": {"atoms": "S–Be", "angstrom": 2.79}, "hydrogens_on_no_anion": 0, "oxygens_with_two_or_more_hydrogens": 0, "quench_ps": 15.0, "structure_from_learned_potential": {"lattice_angstrom": [[10.97, 0.0, 0.0], [-5.485, 9.5, 0.0], [0.0, 0.0, 25.226]], "sites_fractional": [["W", 0.1562, 0.6576, 0.0714], ["S", 0.8227, 0.3247, 0.0092], ["S", 0.8198, 0.3221, 0.1322], ["W", 0.3225, 0.9912, 0.0714], ["S", 0.9885, 0.6576, 0.0095], ["S", 0.9896, 0.6588, 0.1326], ["W", 0.1555, 0.1579, 0.0717], ["S", 0.8225, 0.8255, 0.0103], ["S", 0.8228, 0.8248, 0.1338], ["W", 0.3223, 0.4909, 0.0717], ["S", 0.9888, 0.1575, 0.0098], ["S", 0.9892, 0.1582, 0.1339], ["W", 0.4894, 0.8249, 0.0716], ["S", 0.1557, 0.4908, 0.0097], ["S", 0.1554, 0.4911, 0.1333], ["W", 0.4879, 0.3231, 0.0718], ["S", 0.1554, 0.9912, 0.0096], ["S", 0.1558, 0.9913, 0.1334], ["W", 0.6559, 0.6584, 0.072], ["S", 0.3222, 0.3244, 0.0098], ["S", 0.3222, 0.3245, 0.1337], ["W", 0.8223, 0.9918, 0.0721], ["S", 0.4898, 0.6578, 0.0099], ["S", 0.4893, 0.6583, 0.1336], ["W", 0.6544, 0.1566, 0.0708], ["S", 0.3226, 0.8244, 0.0096], ["S", 0.3224, 0.8248, 0.1335], ["W", 0.8217, 0.4903, 0.0713], ["S", 0.4884, 0.1578, 0.0091], ["S", 0.489, 0.1572, 0.1335], ["W", 0.989, 0.8252, 0.0714], ["S", 0.6546, 0.4905, 0.0105], ["S", 0.6549, 0.4911, 0.1334], ["W", 0.9888, 0.3239, 0.0716], ["S", 0.6561, 0.9904, 0.0094], ["S", 0.6554, 0.9919, 0.1337], ["O", 0.4115, 0.3731, 0.7234], ["Be", 0.1342, 0.3105, 0.6067], ["O", 0.404, 0.4923, 0.4844], ["Be", 0.3679, 0.5504, 0.633], ["Be", 0.78, 0.5221, 0.895], ["O", 0.1305, 0.5084, 0.2624], ["O", 0.8329, 0.478, 0.2322], ["Be", 0.7223, 0.7113, 0.2977], ["Be", 0.1199, 0.4534, 0.6829], ["O", 0.7644, 0.1728, 0.3641], ["Be", 0.8952, 0.1402, 0.3669], ["Be", 0.0844, 0.8675, 0.7103], ["Be", 0.2528, 0.5531, 0.3906], ["O", 0.7523, 0.7326, 0.8089], ["O", 0.8751, 0.5615, 0.8454], ["O", 0.3988, 0.7071, 0.6281], ["O", 0.681, 0.5662, 0.7165], ["Be", 0.64, 0.6209, 0.6649], ["O", 0.0461, 0.0256, 0.4923], ["O", 0.5468, 0.9489, 0.5742], ["Be", 0.6555, 0.3907, 0.4322], ["O", 0.2968, 0.9269, 0.4917], ["O", 0.5839, 0.4492, 0.5362], ["Be", 0.59, 0.5563, 0.5781], ["Be", 0.2708, 0.0242, 0.6453], ["O", 0.0979, 0.5466, 0.539], ["Be", 0.2944, 0.6802, 0.6739], ["O", 0.0358, 0.4807, 0.7319], ["Be", 0.8875, 0.9451, 0.4965], ["Be", 0.4482, 0.9053, 0.5131], ["Be", 0.754, 0.3043, 0.2408], ["O", 0.7503, 0.955, 0.7506], ["Be", 0.6668, 0.5039, 0.3538], ["Be", 0.4909, 0.1962, 0.3035], ["Be", 0.9756, 0.391, 0.2786], ["Be", 0.8247, 0.5891, 0.7], ["Be", 0.8169, 0.3053, 0.5003], ["Be", 0.7315, 0.6616, 0.4418], ["Be", 0.0787, 0.5143, 0.4769], ["O", 0.3863, 0.2163, 0.3391], ["O", 0.0702, 0.7032, 0.2871], ["O", 0.8013, 0.2153, 0.7041], ["O", 0.9284, 0.092, 0.3127], ["O", 0.6151, 0.2916, 0.263], ["O", 0.381, 0.533, 0.3798], ["Be", 0.55, 0.0099, 0.4174], ["O", 0.9821, 0.7009, 0.7021], ["O", 0.0145, 0.8171, 0.8461], ["Be", 0.9941, 0.5968, 0.5498], ["O", 0.5741, 0.6883, 0.5529], ["Be", 0.4939, 0.179, 0.663], ["Be", 0.2424, 0.4295, 0.4815], ["O", 0.1992, 0.5117, 0.4459], ["O", 0.3555, 0.7934, 0.291], ["O", 0.9814, 0.6932, 0.3742], ["Be", 0.6313, 0.1904, 0.5687], ["O", 0.8601, 0.2535, 0.2512], ["O", 0.1279, 0.9879, 0.6717], ["O", 0.1286, 0.17, 0.5944], ["Be", 0.2784, 0.1749, 0.5878], ["Be", 0.7357, 0.4116, 0.8223], ["O", 0.6898, 0.3644, 0.8909], ["Be", 0.159, 0.7319, 0.3962], ["O", 0.0405, 0.318, 0.6498], ["O", 0.5975, 0.732, 0.3136], ["O", 0.9235, 0.4302, 0.3286], ["Be", 0.9269, 0.0651, 0.7421], ["Be", 0.3846, 0.494, 0.7334], ["Be", 0.452, 0.9399, 0.7126], ["Be", 0.6942, 0.8043, 0.52], ["O", 0.7771, 0.6575, 0.9083], ["O", 0.4977, 0.1413, 0.5362], ["O", 0.1743, 0.6201, 0.3577], ["Be", 0.8208, 0.1069, 0.2765], ["Be", 0.5469, 0.0123, 0.6317], ["O", 0.4918, 0.6003, 0.7735], ["Be", 0.8106, 0.874, 0.7824], ["O", 0.0567, 0.7554, 0.5466], ["O", 0.2861, 0.5227, 0.6972], ["O", 0.4, 0.7435, 0.5185], ["O", 0.4754, 0.1104, 0.4241], ["O", 0.1064, 0.9763, 0.3243], ["Be", 0.8501, 0.7194, 0.8502], ["Be", 0.026, 0.0279, 0.637], ["Be", 0.4787, 0.7827, 0.5777], ["Be", 0.237, 0.0893, 0.3512], ["O", 0.6688, 0.9925, 0.282], ["O", 0.3827, 0.2194, 0.6376], ["Be", 0.8139, 0.7814, 0.62], ["O", 0.6756, 0.551, 0.2965], ["O", 0.3017, 0.7672, 0.7276], ["Be", 0.4562, 0.4813, 0.4237], ["Be", 0.8929, 0.3141, 0.7554], ["Be", 0.096, 0.0962, 0.437], ["Be", 0.4446, 0.3603, 0.503], ["Be", 0.5259, 0.6296, 0.3579], ["O", 0.6241, 0.5936, 0.3944], ["O", 0.2764, 0.8809, 0.3851], ["O", 0.4853, 0.0601, 0.3137], ["O", 0.9918, 0.1543, 0.4143], ["O", 0.779, 0.9615, 0.5301], ["O", 0.5885, 0.2759, 0.7129], ["Be", 0.4109, 0.2125, 0.4024], ["O", 0.1334, 0.592, 0.6458], ["O", 0.6268, 0.1958, 0.6289], ["O", 0.6945, 0.3884, 0.3735], ["O", 0.4021, 0.0056, 0.6655], ["Be", 0.6744, 0.0408, 0.732], ["Be", 0.1429, 0.1686, 0.5257], ["Be", 0.1741, 0.549, 0.589], ["O", 0.7895, 0.5628, 0.4568], ["O", 0.7125, 0.7844, 0.6607], ["O", 0.7774, 0.7931, 0.4725], ["O", 0.833, 0.4678, 0.6639], ["O", 0.9498, 0.8936, 0.5981], ["Be", 0.9106, 0.1936, 0.6703], ["Be", 0.1585, 0.7843, 0.5007], ["Be", 0.0114, 0.2669, 0.4573], ["O", 0.8769, 0.815, 0.2989], ["Be", 0.5631, 0.3951, 0.7408], ["O", 0.3134, 0.2143, 0.5261], ["O", 0.4896, 0.5087, 0.6346], ["Be", 0.6903, 0.0343, 0.5316], ["O", 0.838, 0.4848, 0.5553], ["O", 0.6179, 0.4412, 0.7993], ["Be", 0.01, 0.5877, 0.3392], ["Be", 0.7313, 0.9187, 0.6844], ["O", 0.2503, 0.4599, 0.5907], ["O", 0.2347, 0.0057, 0.5827], ["Be", 0.9692, 0.9762, 0.3095], ["Be", 0.6403, 0.592, 0.7817], ["Be", 0.728, 0.2958, 0.6755], ["O", 0.9434, 0.361, 0.4637], ["O", 0.9099, 0.0526, 0.675], ["O", 0.4851, 0.3525, 0.4377], ["O", 0.5472, 0.0434, 0.7596], ["O", 0.972, 0.9739, 0.7761], ["Be", 0.0257, 0.6839, 0.8348], ["Be", 0.2332, 0.8196, 0.7715], ["O", 0.6012, 0.9555, 0.6786], ["O", 0.6883, 0.3155, 0.4771], ["Be", 0.1591, 0.6095, 0.7596], ["Be", 0.5831, 0.8613, 0.316], ["Be", 0.7928, 0.3269, 0.3602], ["Be", 0.7963, 0.5125, 0.609], ["Be", 0.0653, 0.9197, 0.7992], ["Be", 0.6255, 0.2056, 0.7612], ["Be", 0.3095, 0.9899, 0.4309], ["O", 0.1272, 0.2861, 0.4973], ["Be", 0.3364, 0.0654, 0.5319], ["O", 0.7681, 0.3099, 0.7894], ["Be", 0.0746, 0.8861, 0.5744], ["Be", 0.4442, 0.6332, 0.5141], ["Be", 0.2036, 0.6604, 0.2953], ["O", 0.1759, 0.9154, 0.7626], ["Be", 0.9393, 0.6363, 0.4317], ["Be", 0.6925, 0.452, 0.261], ["Be", 0.0109, 0.8062, 0.3222], ["Be", 0.7214, 0.4604, 0.5132], ["O", 0.2339, 0.0961, 0.4152], ["Be", 0.3943, 0.9133, 0.3412], ["O", 0.7407, 0.6157, 0.6126], ["Be", 0.6259, 0.0638, 0.3282], ["O", 0.1527, 0.6864, 0.808], ["O", 0.9745, 0.222, 0.7669], ["O", 0.5845, 0.008, 0.4765], ["Be", 0.5614, 0.1548, 0.48], ["O", 0.7633, 0.1953, 0.5443], ["Be", 0.0041, 0.5711, 0.6819], ["O", 0.0858, 0.67, 0.4545], ["Be", 0.4186, 0.3594, 0.6639], ["O", 0.5371, 0.9152, 0.3692], ["H", 0.0118, 0.6577, 0.2566], ["H", 0.3823, 0.8482, 0.2589], ["H", 0.8614, 0.5189, 0.1975], ["H", 0.1618, 0.5031, 0.2272], ["H", 0.6929, 0.6575, 0.9186], ["H", 0.5947, 0.3117, 0.9027], ["H", 0.0364, 0.242, 0.7964], ["H", 0.5045, 0.6926, 0.7779]]}, "structure_after_r2scan": {"lattice_angstrom": [[10.97, 0.0, 0.0], [-5.485, 9.5, 0.0], [0.0, 0.0, 25.226]], "sites_fractional": [["W", 0.1164, 0.6412, 0.068], ["S", 0.7818, 0.3069, 0.0064], ["S", 0.7798, 0.3059, 0.1301], ["W", 0.2812, 0.9744, 0.0685], ["S", 0.949, 0.6415, 0.006], ["S", 0.9506, 0.6441, 0.1288], ["W", 0.115, 0.1412, 0.0689], ["S", 0.7807, 0.81, 0.0071], ["S", 0.7825, 0.8085, 0.1314], ["W", 0.2819, 0.4745, 0.0688], ["S", 0.9479, 0.1409, 0.0068], ["S", 0.9489, 0.1416, 0.1315], ["W", 0.4486, 0.8082, 0.0688], ["S", 0.1152, 0.4735, 0.0063], ["S", 0.1149, 0.4747, 0.1307], ["W", 0.4479, 0.3074, 0.0692], ["S", 0.1151, 0.9756, 0.006], ["S", 0.1147, 0.9744, 0.1308], ["W", 0.6153, 0.6419, 0.0692], ["S", 0.2819, 0.3078, 0.0068], ["S", 0.2814, 0.3078, 0.1313], ["W", 0.7814, 0.9753, 0.0694], ["S", 0.4488, 0.6413, 0.0067], ["S", 0.4482, 0.6415, 0.1313], ["W", 0.6138, 0.1402, 0.0684], ["S", 0.2827, 0.8084, 0.0061], ["S", 0.2815, 0.8078, 0.1308], ["W", 0.7813, 0.474, 0.0682], ["S", 0.4478, 0.1415, 0.0063], ["S", 0.4474, 0.1401, 0.131], ["W", 0.9482, 0.8096, 0.0679], ["S", 0.6135, 0.4741, 0.0072], ["S", 0.6156, 0.4746, 0.1312], ["W", 0.9483, 0.3074, 0.0689], ["S", 0.6152, 0.9743, 0.0065], ["S", 0.6141, 0.9748, 0.1314], ["O", 0.4198, 0.376, 0.7243], ["Be", 0.1427, 0.315, 0.607], ["O", 0.412, 0.4965, 0.4848], ["Be", 0.3764, 0.5551, 0.6336], ["Be", 0.7811, 0.5234, 0.8949], ["O", 0.1419, 0.5094, 0.2636], ["O", 0.8378, 0.4809, 0.2308], ["Be", 0.7308, 0.7142, 0.2974], ["Be", 0.1279, 0.4565, 0.6839], ["O", 0.7761, 0.1777, 0.362], ["Be", 0.9064, 0.1443, 0.3659], ["Be", 0.0934, 0.8712, 0.7125], ["Be", 0.2603, 0.5554, 0.3909], ["O", 0.7596, 0.736, 0.8104], ["O", 0.8825, 0.5623, 0.8477], ["O", 0.4086, 0.7126, 0.6298], ["O", 0.6893, 0.57, 0.7176], ["Be", 0.6485, 0.6252, 0.6661], ["O", 0.0557, 0.0289, 0.4926], ["O", 0.5572, 0.9544, 0.5758], ["Be", 0.6637, 0.3935, 0.4324], ["O", 0.3052, 0.93, 0.492], ["O", 0.5915, 0.4522, 0.5368], ["Be", 0.5989, 0.5599, 0.5788], ["Be", 0.2788, 0.0258, 0.6467], ["O", 0.1035, 0.5493, 0.539], ["Be", 0.3025, 0.6839, 0.6751], ["O", 0.0443, 0.4846, 0.7331], ["Be", 0.8972, 0.9479, 0.4978], ["Be", 0.4543, 0.907, 0.5127], ["Be", 0.7625, 0.308, 0.2405], ["O", 0.7596, 0.9596, 0.7525], ["Be", 0.6766, 0.5082, 0.3546], ["Be", 0.4994, 0.1981, 0.304], ["Be", 0.9852, 0.3934, 0.2781], ["Be", 0.833, 0.5926, 0.7014], ["Be", 0.8244, 0.3069, 0.4998], ["Be", 0.7395, 0.6648, 0.4424], ["Be", 0.0851, 0.5163, 0.4769], ["O", 0.3946, 0.2188, 0.339], ["O", 0.0789, 0.7052, 0.2863], ["O", 0.8102, 0.2191, 0.7054], ["O", 0.9393, 0.097, 0.3113], ["O", 0.6237, 0.2933, 0.2636], ["O", 0.3886, 0.5352, 0.3796], ["Be", 0.5564, 0.0095, 0.418], ["O", 0.9904, 0.7045, 0.7042], ["O", 0.0209, 0.8195, 0.8485], ["Be", 0.0004, 0.6002, 0.5504], ["O", 0.584, 0.6917, 0.5535], ["Be", 0.5026, 0.1833, 0.6638], ["Be", 0.2502, 0.4337, 0.4827], ["O", 0.2077, 0.5159, 0.4465], ["O", 0.3633, 0.7947, 0.2909], ["O", 0.9857, 0.6957, 0.3733], ["Be", 0.6388, 0.1915, 0.5694], ["O", 0.8696, 0.2579, 0.2493], ["O", 0.1373, 0.9911, 0.6735], ["O", 0.1379, 0.1744, 0.5955], ["Be", 0.2871, 0.1788, 0.589], ["Be", 0.7455, 0.4162, 0.8222], ["O", 0.6857, 0.366, 0.8926], ["Be", 0.1702, 0.7349, 0.3968], ["O", 0.0472, 0.3228, 0.6495], ["O", 0.6053, 0.7337, 0.3131], ["O", 0.9303, 0.4351, 0.3267], ["Be", 0.9371, 0.0697, 0.7439], ["Be", 0.3912, 0.496, 0.7346], ["Be", 0.4601, 0.9446, 0.7144], ["Be", 0.7034, 0.808, 0.5208], ["O", 0.7753, 0.658, 0.9088], ["O", 0.5061, 0.1451, 0.5364], ["O", 0.1815, 0.6228, 0.3582], ["Be", 0.83, 0.1117, 0.2761], ["Be", 0.5578, 0.0166, 0.6333], ["O", 0.4985, 0.6029, 0.7748], ["Be", 0.8195, 0.8782, 0.7839], ["O", 0.0639, 0.7592, 0.5465], ["O", 0.2935, 0.524, 0.6976], ["O", 0.4075, 0.7467, 0.5202], ["O", 0.4839, 0.1138, 0.424], ["O", 0.1152, 0.9798, 0.3234], ["Be", 0.8574, 0.7245, 0.8516], ["Be", 0.0352, 0.0316, 0.6388], ["Be", 0.4853, 0.7889, 0.5794], ["Be", 0.2449, 0.0922, 0.3513], ["O", 0.6781, 0.9955, 0.2813], ["O", 0.3939, 0.2255, 0.638], ["Be", 0.8227, 0.7856, 0.6213], ["O", 0.6844, 0.5541, 0.297], ["O", 0.3081, 0.7686, 0.7296], ["Be", 0.4628, 0.4844, 0.4244], ["Be", 0.9022, 0.3176, 0.7566], ["Be", 0.1048, 0.099, 0.4371], ["Be", 0.4522, 0.3626, 0.5038], ["Be", 0.5338, 0.6318, 0.3578], ["O", 0.6333, 0.5983, 0.3945], ["O", 0.2862, 0.8839, 0.3852], ["O", 0.4935, 0.0615, 0.3131], ["O", 0.0013, 0.157, 0.4138], ["O", 0.7888, 0.9654, 0.5311], ["O", 0.5975, 0.2795, 0.7141], ["Be", 0.4196, 0.2162, 0.4023], ["O", 0.1414, 0.5964, 0.6465], ["O", 0.6358, 0.1993, 0.6298], ["O", 0.7026, 0.391, 0.3736], ["O", 0.4105, 0.0094, 0.6671], ["Be", 0.6824, 0.0434, 0.7339], ["Be", 0.1515, 0.1724, 0.5261], ["Be", 0.1781, 0.5503, 0.5893], ["O", 0.7975, 0.5658, 0.4569], ["O", 0.7214, 0.7886, 0.6622], ["O", 0.7865, 0.7968, 0.473], ["O", 0.8414, 0.4717, 0.6649], ["O", 0.9589, 0.8976, 0.5994], ["Be", 0.9193, 0.1975, 0.6712], ["Be", 0.1666, 0.7877, 0.501], ["Be", 0.0192, 0.2692, 0.4571], ["O", 0.8856, 0.8188, 0.2971], ["Be", 0.5706, 0.3976, 0.742], ["O", 0.3212, 0.2175, 0.5267], ["O", 0.4984, 0.5138, 0.6357], ["Be", 0.6995, 0.0373, 0.5329], ["O", 0.8449, 0.4884, 0.5562], ["O", 0.6256, 0.4447, 0.8006], ["Be", 0.0167, 0.5922, 0.3386], ["Be", 0.7402, 0.9228, 0.6859], ["O", 0.2589, 0.4653, 0.5907], ["O", 0.2438, 0.0085, 0.5838], ["Be", 0.9786, 0.9802, 0.308], ["Be", 0.6479, 0.5957, 0.7824], ["Be", 0.7374, 0.2994, 0.6765], ["O", 0.9505, 0.3629, 0.4627], ["O", 0.9202, 0.0574, 0.6766], ["O", 0.4931, 0.3562, 0.4376], ["O", 0.5554, 0.0469, 0.7615], ["O", 0.9809, 0.9769, 0.7779], ["Be", 0.033, 0.6865, 0.8371], ["Be", 0.241, 0.8217, 0.7741], ["O", 0.6105, 0.9595, 0.6803], ["O", 0.6961, 0.3183, 0.4772], ["Be", 0.1659, 0.6132, 0.7614], ["Be", 0.5963, 0.8656, 0.3162], ["Be", 0.8019, 0.3311, 0.3597], ["Be", 0.8034, 0.515, 0.6101], ["Be", 0.0739, 0.9233, 0.8015], ["Be", 0.6341, 0.2091, 0.7624], ["Be", 0.3183, 0.9934, 0.4311], ["O", 0.1344, 0.2892, 0.4976], ["Be", 0.3451, 0.0691, 0.5328], ["O", 0.7768, 0.3132, 0.7908], ["Be", 0.0829, 0.8892, 0.5755], ["Be", 0.4527, 0.6366, 0.5157], ["Be", 0.2123, 0.6623, 0.2959], ["O", 0.184, 0.9178, 0.7652], ["Be", 0.9467, 0.6411, 0.4315], ["Be", 0.7006, 0.4538, 0.2623], ["Be", 0.0182, 0.8096, 0.3218], ["Be", 0.7289, 0.463, 0.5141], ["O", 0.2419, 0.0981, 0.4151], ["Be", 0.4031, 0.9153, 0.3409], ["O", 0.7495, 0.6197, 0.6136], ["Be", 0.6352, 0.0669, 0.3279], ["O", 0.1603, 0.6888, 0.8106], ["O", 0.9838, 0.2261, 0.7685], ["O", 0.5911, 0.009, 0.4769], ["Be", 0.5691, 0.1577, 0.4803], ["O", 0.7714, 0.1987, 0.5442], ["Be", 0.0125, 0.5754, 0.6831], ["O", 0.0936, 0.6749, 0.4541], ["Be", 0.4276, 0.3641, 0.6647], ["O", 0.5482, 0.919, 0.3689], ["H", 0.0199, 0.6596, 0.2559], ["H", 0.3912, 0.851, 0.2591], ["H", 0.8631, 0.527, 0.1968], ["H", 0.1914, 0.4933, 0.2357], ["H", 0.6851, 0.6522, 0.9111], ["H", 0.5857, 0.327, 0.895], ["H", 0.0497, 0.2499, 0.797], ["H", 0.5099, 0.695, 0.7793]]}, "definitions": "The barrier for holes is the channel's valence edge less the insulator's, and that for electrons is the insulator's conduction edge less the channel's. By our own rule, the glass's valence edge passes over one filled level for every 20 anions, which in oxides usually puts it 0.2 to 0.7 eV under the highest, and with nitrogen can put it further. Its conduction edge passes over up to as many empty levels that are spread over fewer than ten atoms.", "run_times": ["r²SCAN and HSE06 on the channel in our DFT code, 2 runs (3 to 12 atoms): 22 to 28 s each on 16 vCPUs (AMD EPYC, Intel Xeon).", "melt, quench and vibrations of the glass with PET-MAD, 6 runs (152 atoms): 3,662 to 5,825 s each on 4 vCPUs (AMD EPYC).", "r²SCAN relaxation of the glass in our DFT code, 6 runs (152 atoms): 61 to 230 s each on 16 vCPUs (AMD EPYC, Intel Xeon).", "levels of the glass in our DFT code, once with HSE06 and twice with dielectric-dependent PBE0, 6 runs (152 atoms): 126 to 235 s each on 16 vCPUs (AMD EPYC, Intel Xeon).", "melt and quench of the film with PET-MAD, 16 runs (180 atoms): 1,250 to 4,261 s each on 4 vCPUs (AMD EPYC, Intel Xeon).", "relaxation of the sheet on the film with PET-MAD and D3, 16 runs (216 atoms): 903 to 1,410 s each on 4 vCPUs (AMD EPYC).", "r²SCAN+rVV10 relaxation of the stack in our DFT code, 16 runs (216 atoms): 51 to 96 s each on 16 vCPUs (AMD EPYC, Intel Xeon)."]}